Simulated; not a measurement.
{"formula": "AgMgNiF6", "space_group": "C2/c", "property": "lattice thermal conductivity", "of": {"temperature_K": 600}, "method": {"name": "the phonons' Boltzmann equation with three-phonon, four-phonon and isotope scattering but none by spins, and wave-like tunnelling between branches, on forces from r²SCAN+U", "program": "The DFT code, phono3py 4.13 and FourPhonon 1.3, with our own scripts for the force constants", "known_error": "In our tests near 300 K, some in PBEsol, crystals that were too anharmonic for this method or had imaginary modes came out at 0.3 to 4 times the measured value."}, "notes": ["The crystal is taken as perfectly ordered, and any mixing of its elements on one kind of site, as in a solid solution, would usually lower the conductivity, and greatly if their masses differ widely.", "The forces are those of the ferrimagnetic state that was calculated, at 0 K. Heat that the spins carry is left out, and so is their scattering of phonons. That scattering would lower the lattice's part, above all where the spins are disordered. In our test at 300 K, MnF₂, MnO and MnTe, and NiO and Fe₂O₃ with a U, came out at 0.7 to 1.4 times their measured conductivities, but Cr₂O₃ at 3.4 times.", "An element's sites are numbered in the order in which the structure lists them.", "Wavevectors q are in the reciprocal axes of the conventional cell.", "The remaining notes are on the crystal's structure and ground state.", "r²SCAN+U can choose the wrong magnetic order, or give one to a crystal that really has none."], "caution": "Some of these results are doubtful; see the notes after them.", "values": {"conductivity_W_per_m_K": null}, "structure": {"cell": {"a": 5.15, "b": 9.064, "c": 9.491, "beta": 92.06}, "sites": [["Ag", "4a", 0, 0, 0], ["Mg", "4e", 0, 0.3154, 0.25], ["Ni", "4e", 0, 0.6491, 0.25], ["F", "8f", 0.1566, 0.4826, 0.3625], ["F", "8f", 0.1797, 0.1557, 0.366], ["F", "8f", 0.1903, 0.1999, 0.8585]], "relaxed_in": "r²SCAN+U (U = 2.4 eV on Ni)", "starting_structure": "a calculated one from the Alexandria database"}, "ground_state": {"method": "r²SCAN+U", "program": "dft", "energy_above_hull_meV_per_atom": 45, "magnetic_order": "ferrimagnetic", "kind_of_order_is_decided_in_this_method": false}, "notes_on_the_results": {"notes": ["Those differ slightly, which adds to the error of any difference between the runs, and can by itself fail a check.", "The conductivity isn't settled, since in displacements as large as thermal motion's at 600 K the cubic forces are 31.6% of the harmonic ones, and we trust force constants of the lattice at rest only up to 30%. Its phonons' widths are on average 5.3% of their frequencies. The fitted force constants give no imaginary phonon.", "The solution itself came to 2.23 W/(m K), as a mean over directions. That and the figures below may be far off, and count as no values. In our tests, crystals that were too anharmonic mostly came out at 0.4 to 0.9 times their measured conductivities, but CuI at 4 times. The force constants were fitted to the forces in 40 randomly displaced supercells, with Born charges found by perturbation theory with PBEsol+U, on the crystal as relaxed in that, with a U of 5 eV on Ag and 6.2 eV on Ni.", "By direction, the solution came to 2.78 W/(m K) along a, 2.19 along b and 1.70 along c.", "The heat capacity is 3.22 MJ/(m³ K). In displacements as large as classical thermal motion's, the cubic forces are 32% of the harmonic ones. The strongest bonds set that figure, which says little of a loosely held atom. Over all the modes, most of which carry little heat, the phonons' widths are on average 5.3% of their frequencies. Four-phonon collisions make 14% of the scattering of those that carry the heat.", "Half of the heat is carried by phonons below 63 cm⁻¹, and nine tenths below 181, in a spectrum that reaches 538. Half is carried by free paths of over 7.4 nm, in modes that hold 1.3% of the heat capacity. Half is carried by phonons that are faster than 2.2 km/s, and half by those that live longer than 3.2 ps. These medians follow whichever modes still carry the heat, so more scattering can raise them.", "By frequency, in steps of 50 cm⁻¹ from zero, the shares of the heat are 37, 40, 10, 5, 3 and 2%, with 4% above 300. By branch, counted from the lowest at each wavevector, the first 6 carry 23, 23, 21, 6, 4 and 3%, and the other 48 together 22%.", "These are the 8 modes with the largest shares of the heat on this mesh of 350 wavevectors, each with its number of equivalent wavevectors, its frequency, speed and lifetime, and their joint share: branch 3 at q = (1/7, 0, 0), ×2, 51 cm⁻¹, 5.4 km/s, 6.7 ps, 2.9%; branch 3 at q = (0, 1/5, 0), ×2, 38 cm⁻¹, 5.0 km/s, 9.5 ps, 2.6%; branch 3 at q = (1/7, 1/5, 0), ×4, 63 cm⁻¹, 5.0 km/s, 4.3 ps, 2.4%; branch 3 at q = (0, 0, 1/5), ×2, 30 cm⁻¹, 4.3 km/s, 11 ps, 2.1%; branch 1 at q = (0, 1/5, 1/5), ×4, 22 cm⁻¹, 2.4 km/s, 20 ps, 2.1%; branch 2 at q = (1/7, 0, 0), ×2, 26 cm⁻¹, 2.8 km/s, 16 ps, 1.9%; branch 2 at q = (0, 1/5, 1/5), ×4, 27 cm⁻¹, 2.9 km/s, 9.5 ps, 1.5%; branch 1 at q = (0, 1/5, 0), ×2, 18 cm⁻¹, 2.4 km/s, 23 ps, 1.5%. The modes nearest Γ also stand for the longer waves that the mesh misses, so their shares, and those of the lowest frequencies, depend on the mesh.", "It would be 12% higher without four-phonon scattering, the same with one isotope of each element, and the same by relaxation times, which treat every collision as resisting the flow. Tunnelling between modes gives 27% of it, or 0.60 W/(m K), which is left out of the shares of the heat above. Our own correction for the longest sound waves, which phono3py's mesh samples poorly, gives 9% of the conductivity. In grains of 100 nm, whose walls scatter every phonon, it is 2.02 W/(m K), or 91% as much. That includes 0.61 W/(m K) of tunnelling, which was calculated again with the walls' scattering added to the modes' widths. Of the heat in those grains, tunnelling aside, half is carried below 66 cm⁻¹ and nine tenths below 199, and the lowest three branches carry 61%. With tunnelling, the conductivity within such a grain is 2.51 W/(m K) along a, 1.96 along b and 1.57 along c. Tunnelling isn't calculated again for the mean values without four-phonon scattering and with one isotope of each element, but is held at 0.60 W/(m K).", "By the fitted force constants, the lowest optical mode at Γ is 79 cm⁻¹, moving the atoms mostly along a, with 60% of its kinetic energy on F (22% on F3 and 21% on F1), 27% on Ni and 13% on Mg; and the lowest mode of the waves that double the cell, at q = (0, 0, 1/2), is 43 cm⁻¹, with 43% of its kinetic energy on F (15% on F1 and 15% on F2), 27% on Ag and 21% on Ni. A mode can be low because its atoms are heavy, so these shares needn't show which atom is held most loosely.", "At 600 K its phonons are strongly damped. Heat then also shifts their frequencies, which is left out, and can change the value by a third or more.", "A separate calculation of its harmonic spectrum, by frozen waves, found no imaginary mode at its own wavevectors.", "The remaining notes are on the crystal's structure and ground state.", "The crystal's relaxation began in space group P-31c with 18 atoms in the primitive cell, and didn't keep that symmetry.", "The magnetic order is undecided, since the lowest states are too close to rank with confidence.", "The gap depends on the order: in r²SCAN+U and on the same k-points, another state, with opposed spins and no net moment, has a gap that is 0.16 eV wider.", "The crystal has moments on Ag, which has no U, and in our tests on such compounds the gap in r²SCAN+U was typically a third of HSE06's."]}, "run_times": {"this_property": ["Drawing of randomly displaced supercells: 3 s on 4 vCPUs (AMD EPYC).", "r²SCAN+U single point, 42 runs (spin-polarised): from 72 s (144 atoms, 4 k-points) to 5.0 min (180 atoms, 9 k-points) on 16 vCPUs (AMD EPYC), summing to 97 min.", "r²SCAN+U single point, 2 runs (4 k-points, spin-polarised): 8.0 min (144 atoms) and 27 min (180 atoms) on 16 vCPUs.", "PBEsol+U single point, 2 runs (36 atoms, 24 k-points, spin-polarised): 30 to 38 s each on 4 vCPUs (AMD EPYC).", "PBEsol+U single point, 2 runs (spin-polarised): 16 s (18 atoms, 160 k-points) and 43 s (36 atoms, 90 k-points) on 16 vCPUs (AMD EPYC).", "PBEsol+U search for the lowest filling of the orbitals (36 atoms, 6 k-points, spin-polarised, light settings): 34 s on 4 vCPUs (AMD EPYC).", "PBEsol+U relaxation (36 atoms, 24 k-points, spin-polarised, 6 steps): 23 s on 16 vCPUs (AMD EPYC).", "PBEsol+U single point with band energies, 3 runs (18 atoms, 160 k-points, spin-polarised): from 15 s (bands at 28 k-points) to 21 s (bands at 51 k-points) on 16 vCPUs (AMD EPYC), summing to 54 s.", "PBEsol+U DFPT permittivity and Born charges with their ground state (18 atoms, 96 k-points, further k-points of its own for the field's response, spin-polarised): 1.8 min on 16 vCPUs (AMD EPYC).", "phono3py and FourPhonon, phonon Boltzmann transport with three-phonon scattering and randomly sampled four-phonon processes, after a fit of force constants to given forces (18 atoms, 350 three-phonon q-points): 4.9 min on 16 vCPUs (Intel Xeon).", "Together these used 38 vCPU-hours."]}}